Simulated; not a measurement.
{"formula": "SrPt2Au3", "space_group": "P6/mmm", "property": "plasma frequency and Fermi velocity", "method": {"name": "r²SCAN", "program": "The DFT code and BoltzTraP2 26.3.1", "known_error": "In our tests on 28 metals, its plasma frequencies missed the measured ones by 13% in the median and were mostly too high, most of all in the magnets Fe and FeSn, at 1.7 and 2.6 times the measured."}, "notes": ["BoltzTraP2 interpolated the bands from 152 irreducible k-points. The sums over the Fermi surface are at 300 K, without spin–orbit coupling. The plasma frequency is Drude's, unscreened. All electrons are taken to have one mean free path λ, which isn't calculated. Correlations that make electrons heavier are left out."], "values": {"plasma_frequency_eV": 5.14, "rms_fermi_velocity_1e5_m_per_s": 7.79, "resistivity_times_mean_free_path_1e-16_ohm_m2": 16.3, "lowest_plasma_frequency_eV": 4.81, "highest_plasma_frequency_eV": 5.75, "resistivity_times_mean_free_path_along_best_axis_1e-16_ohm_m2": 13.5, "resistivity_times_mean_free_path_along_worst_axis_1e-16_ohm_m2": 18.2}, "structure": {"cell": {"a": 5.587, "c": 4.489}, "sites": [["Sr", "1a", 0, 0, 0], ["Pt", "2c", "1/3", "2/3", 0], ["Au", "3g", 0.5, 0, 0.5]], "relaxed_in": "r²SCAN", "starting_structure": "a calculated one from the Alexandria database"}, "ground_state": {"method": "r²SCAN", "program": "dft", "energy_above_hull_meV_per_atom": 65, "magnetic_order": "none"}, "notes_on_the_results": {"notes": ["The plasma frequency is 4.81 eV in the ab plane and 5.75 along c, with a root mean square of 5.14. On their own k-mesh, these sums have 0.34 states per eV and atom at the Fermi level.", "The resistivity times λ is 18.2 × 10⁻¹⁶ Ω m² in the ab plane and 13.5 along c, with a harmonic mean of 16.3."]}, "run_times": {"this_property": ["r²SCAN single point with band energies, 2 runs (6 atoms, 441 k-points): 12 s (bands at 72 k-points) and 12 s (bands at 152 k-points) on 4 vCPUs (AMD EPYC).", "r²SCAN single point with band energies (6 atoms, 441 k-points, bands at 320 k-points): 11 s on 16 vCPUs (AMD EPYC).", "BoltzTraP2, band interpolation and Boltzmann transport, 2 runs (6 atoms, 5 bands): 9 s (72 irreducible k-points) and 9 s (152 irreducible k-points) on 4 vCPUs (AMD EPYC).", "Together these used 5.7 vCPU-minutes."]}}